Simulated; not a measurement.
{"material": "amorphous La₀.₈Y₀.₂O₁.₀₉N₀.₂₇ on monolayer MoSe₂", "family": "amorphous insulators on monolayer channels", "design": {"channel": "MoSe2", "host": "La", "guest": "Y", "share": 0.2, "nitrogen": 0.2}, "what": "one periodic stack of amorphous La₀.₈Y₀.₂O₁.₀₉N₀.₂₇ and monolayer MoSe₂, with two interfaces", "formula": "La36Mo12Y9H8N13O52Se24", "method": "A stack is periodic, with one perfect trigonal prismatic sheet of 12 formula units between the two faces of a film of the insulator. The film was melted and quenched alone by the learned potential PET-MAD, with every mass set to 25 u, and four hydrogens on each face, which extra anions balance (two H₂O in an oxide). Restraints kept it within 21 Å, the anions apart, and each hydrogen on an anion near its face. That potential, with D3's dispersion, laid the sheet on the film and set the stack's height. Then r²SCAN+rVV10 relaxed its atoms for up to about eight steps at Γ, and r²SCAN at one other k-point lined up the sheet and the film's middle by the potentials at their atoms. The insulator's edges are medians over 6 cells of the glass alone, which PET-MAD quenched and r²SCAN relaxed. They are from PBE0 with 1/ε∞ of exact exchange, in one snapshot of PET-MAD's zero-point and 300 K vibrations. The sheet is cut from the 2H crystal, as r²SCAN+rVV10 relaxes that. Its edges are the free sheet's in HSE06, each moved as spin–orbit coupling moves r²SCAN's. The code is our DFT code, but for the crystal, the spin–orbit shifts and the glass's ε∞, which are VASP's.", "check_against_measurements": {"summary": "This method failed its check, against 20 barriers for holes by photoemission on MoS₂ and WS₂ of one or more layers. A change of insulator was 1.31 eV off (root mean square), where 0.5 was allowed and predicting no change gives 1.28. The values were 1.0 eV off, and the worst, one each of TiO₂ and ZnO, 2.5 eV. Three changes of channel on silica were 0.95 eV off, against 0.57. Six conduction edges by internal photoemission were from 0.4 eV too low to 1.4 eV too high. These figures are from before hydrogen was tethered to the anions in the melt. The channel's gap, which the barrier for electrons subtracts, is unchecked, as are the density, the permittivity and the bonds.", "properties": {}}, "caveats": ["The barriers rest on the dipoles of the film's faces, which the potential and the assumed amount of hydrogen set, and the standard errors leave that out. The potential feels no long-range field, and nothing keeps a film unpolarised. So a stack's barriers are for the film's middle, between faces whose own can differ by 2 eV. An insulator that is grown on a sheet may meet it quite differently, and its screening of the sheet's gap isn't included.", "A stack has a gap if r²SCAN gives it over 0.3 eV at its one k-point. The others are averaged in, and the mean is unsound if they are the majority.", "By our own rule, a cell is partly crystallised if its cations' strongest Bragg peak is over half a perfect crystal's. Glassy ones have 0.15 to 0.4 of it, and some lie between.", "The hybrid's gaps of these glasses can miss those of real films by about 2 eV either way. Silica's is 9.9 eV against a measured 8.9 (Afanas'ev and Stesmans, 2000).", "The quick quench leaves defects in some films, such as molecules of water, or silicon with under four anions."], "this_stack": {"electron_barrier_ev": null, "hole_barrier_ev": null, "r2scan_gap_at_one_k_point_ev": 0.178}, "mean_of_all_stacks": {"electron_barrier_ev": null, "hole_barrier_ev": null, "percent_with_a_gap": 6.25}, "partly_crystallised": false, "strongest_bragg_peak_of_the_cations": 0.435, "closest_pair_across_without_hydrogen": {"atoms": "Se–N", "angstrom": 3.02}, "hydrogens_on_no_anion": 0, "oxygens_with_two_or_more_hydrogens": 0, "quench_ps": 16.2, "structure_from_learned_potential": {"lattice_angstrom": [[11.46, 0.0, 0.0], [-5.73, 9.924, 0.0], [0.0, 0.0, 25.892]], "sites_fractional": [["Mo", 0.1682, 0.6607, 0.0593], ["Se", 0.8383, 0.3291, 0.9944], ["Se", 0.8367, 0.3264, 0.1203], ["Mo", 0.3323, 0.9928, 0.057], ["Se", 0.9999, 0.6615, 0.9963], ["Se", 0.9999, 0.6613, 0.1231], ["Mo", 0.17, 0.1615, 0.0571], ["Se", 0.8358, 0.8281, 0.9932], ["Se", 0.8338, 0.8292, 0.1214], ["Mo", 0.3358, 0.4931, 0.059], ["Se", 0.0021, 0.1612, 0.9927], ["Se", 0.0038, 0.1605, 0.1204], ["Mo", 0.5009, 0.8272, 0.0577], ["Se", 0.1694, 0.4925, 0.9965], ["Se", 0.1687, 0.4936, 0.123], ["Mo", 0.499, 0.3271, 0.0568], ["Se", 0.1662, 0.9927, 0.9932], ["Se", 0.1689, 0.9956, 0.1218], ["Mo", 0.6682, 0.6633, 0.0571], ["Se", 0.3347, 0.329, 0.9926], ["Se", 0.3354, 0.3261, 0.1227], ["Mo", 0.8356, 0.9948, 0.0568], ["Se", 0.4997, 0.6604, 0.9939], ["Se", 0.5024, 0.6621, 0.1221], ["Mo", 0.6676, 0.1603, 0.0567], ["Se", 0.3348, 0.8272, 0.9947], ["Se", 0.3356, 0.829, 0.1218], ["Mo", 0.8342, 0.4946, 0.0584], ["Se", 0.5004, 0.1601, 0.9927], ["Se", 0.4977, 0.1578, 0.1191], ["Mo", 0.0012, 0.8293, 0.0586], ["Se", 0.6684, 0.4952, 0.9933], ["Se", 0.6658, 0.4958, 0.1201], ["Mo", 0.0041, 0.3266, 0.0581], ["Se", 0.6673, 0.9936, 0.9929], ["Se", 0.6688, 0.9951, 0.1207], ["O", 0.1287, 0.8892, 0.7397], ["N", 0.8349, 0.2237, 0.3055], ["N", 0.1035, 0.8789, 0.3646], ["O", 0.4732, 0.1359, 0.3491], ["La", 0.4283, 0.7489, 0.508], ["La", 0.1191, 0.5483, 0.6059], ["La", 0.9017, 0.4612, 0.473], ["O", 0.3712, 0.684, 0.8159], ["O", 0.8901, 0.4396, 0.5679], ["O", 0.842, 0.5208, 0.3176], ["O", 0.8609, 0.0513, 0.5481], ["Y", 0.8092, 0.5602, 0.6143], ["La", 0.7927, 0.8165, 0.5414], ["O", 0.006, 0.0221, 0.6622], ["O", 0.5552, 0.8496, 0.7303], ["O", 0.6873, 0.7364, 0.4609], ["La", 0.1151, 0.8902, 0.6509], ["La", 0.0965, 0.1644, 0.5469], ["La", 0.9113, 0.7702, 0.4211], ["O", 0.6942, 0.6492, 0.6691], ["O", 0.8141, 0.8796, 0.7707], ["O", 0.5656, 0.0282, 0.2617], ["N", 0.3991, 0.028, 0.6755], ["O", 0.5268, 0.3756, 0.2985], ["N", 0.1719, 0.6405, 0.9008], ["Y", 0.6033, 0.7975, 0.8094], ["O", 0.2295, 0.0563, 0.5777], ["N", 0.7987, 0.2297, 0.7876], ["O", 0.6009, 0.9557, 0.4798], ["La", 0.3203, 0.4337, 0.8251], ["O", 0.848, 0.7706, 0.2617], ["N", 0.3693, 0.5071, 0.526], ["La", 0.2109, 0.4249, 0.4305], ["O", 0.5663, 0.5989, 0.8351], ["O", 0.9972, 0.6211, 0.6625], ["La", 0.2834, 0.6377, 0.7308], ["O", 0.5942, 0.7938, 0.587], ["La", 0.82, 0.0793, 0.4532], ["N", 0.1267, 0.3328, 0.3443], ["N", 0.2625, 0.7732, 0.567], ["La", 0.5665, 0.4651, 0.7237], ["O", 0.0687, 0.6153, 0.7914], ["O", 0.1511, 0.2021, 0.7721], ["O", 0.061, 0.5066, 0.4093], ["O", 0.5768, 0.1254, 0.5671], ["O", 0.655, 0.5551, 0.56], ["N", 0.3183, 0.9546, 0.4576], ["La", 0.9433, 0.7696, 0.7904], ["O", 0.3547, 0.6608, 0.4297], ["Y", 0.9967, 0.4396, 0.3306], ["La", 0.6415, 0.3569, 0.3774], ["O", 0.157, 0.6507, 0.3051], ["Y", 0.1563, 0.8679, 0.5215], ["N", 0.73, 0.2308, 0.431], ["La", 0.9619, 0.4538, 0.8612], ["O", 0.0365, 0.7011, 0.4665], ["La", 0.3418, 0.4131, 0.3052], ["Y", 0.6272, 0.0597, 0.3466], ["O", 0.0058, 0.9443, 0.4859], ["O", 0.214, 0.1705, 0.2677], ["La", 0.8944, 0.4435, 0.7287], ["La", 0.1552, 0.2766, 0.6866], ["La", 0.7688, 0.8872, 0.6818], ["N", 0.6593, 0.3068, 0.2196], ["O", 0.7634, 0.5253, 0.7765], ["N", 0.1354, 0.9351, 0.8431], ["La", 0.8112, 0.1993, 0.5907], ["La", 0.5942, 0.0749, 0.7288], ["La", 0.5418, 0.4905, 0.4778], ["O", 0.0764, 0.338, 0.8513], ["O", 0.3397, 0.6498, 0.6465], ["La", 0.283, 0.0859, 0.4036], ["La", 0.0686, 0.7931, 0.2823], ["La", 0.9341, 0.1293, 0.8144], ["O", 0.7243, 0.3372, 0.8812], ["Y", 0.753, 0.1716, 0.2287], ["La", 0.3884, 0.7891, 0.2657], ["O", 0.469, 0.6373, 0.2904], ["O", 0.7108, 0.9872, 0.853], ["O", 0.7679, 0.9747, 0.3704], ["O", 0.87, 0.0531, 0.2298], ["O", 0.3817, 0.3396, 0.657], ["O", 0.4793, 0.263, 0.4517], ["Y", 0.6548, 0.4701, 0.85], ["Y", 0.6451, 0.1348, 0.8543], ["La", 0.4478, 0.1962, 0.6161], ["O", 0.4302, 0.4722, 0.391], ["La", 0.2289, 0.756, 0.3957], ["Y", 0.5355, 0.108, 0.4819], ["La", 0.552, 0.7297, 0.3747], ["O", 0.0592, 0.3001, 0.6044], ["O", 0.4571, 0.0276, 0.8098], ["La", 0.4708, 0.5577, 0.6077], ["O", 0.4586, 0.3284, 0.8051], ["La", 0.9649, 0.1174, 0.3146], ["La", 0.4327, 0.1416, 0.259], ["La", 0.7094, 0.5196, 0.2536], ["O", 0.7228, 0.0662, 0.6609], ["O", 0.3504, 0.482, 0.7406], ["N", 0.452, 0.848, 0.3481], ["O", 0.038, 0.256, 0.4791], ["O", 0.8712, 0.6369, 0.8721], ["O", 0.9507, 0.7714, 0.5826], ["La", 0.4554, 0.8861, 0.6204], ["La", 0.2589, 0.8073, 0.836], ["O", 0.7607, 0.5291, 0.4367], ["O", 0.2745, 0.916, 0.2478], ["La", 0.281, 0.0938, 0.7789], ["O", 0.6871, 0.3752, 0.6721], ["O", 0.0895, 0.44, 0.6993], ["H", 0.1813, 0.144, 0.2329], ["H", 0.8946, 0.0225, 0.1993], ["H", 0.8259, 0.8339, 0.2463], ["H", 0.65, 0.3156, 0.1809], ["H", 0.1525, 0.6704, 0.935], ["H", 0.8937, 0.6831, 0.9048], ["H", 0.2458, 0.6186, 0.9088], ["H", 0.1312, 0.9571, 0.8812]]}, "structure_after_r2scan": {"lattice_angstrom": [[11.46, 0.0, 0.0], [-5.73, 9.924, 0.0], [0.0, 0.0, 25.892]], "sites_fractional": [["Mo", 0.1801, 0.6697, 0.0574], ["Se", 0.8494, 0.338, 0.9918], ["Se", 0.8478, 0.3345, 0.1199], ["Mo", 0.3444, 0.0019, 0.0557], ["Se", 0.0113, 0.6709, 0.9948], ["Se", 0.012, 0.6699, 0.1217], ["Mo", 0.1813, 0.1705, 0.0553], ["Se", 0.8477, 0.8383, 0.9914], ["Se", 0.8454, 0.8392, 0.1205], ["Mo", 0.3485, 0.5039, 0.0568], ["Se", 0.0146, 0.1708, 0.9908], ["Se", 0.0163, 0.1712, 0.1192], ["Mo", 0.5137, 0.8371, 0.0562], ["Se", 0.1825, 0.5044, 0.9931], ["Se", 0.1811, 0.5028, 0.1213], ["Mo", 0.5129, 0.3357, 0.0551], ["Se", 0.1779, 0.0016, 0.9918], ["Se", 0.1804, 0.0051, 0.1209], ["Mo", 0.6801, 0.6729, 0.0556], ["Se", 0.3473, 0.3382, 0.9911], ["Se", 0.3479, 0.3358, 0.1202], ["Mo", 0.8476, 0.0051, 0.0554], ["Se", 0.513, 0.6709, 0.9915], ["Se", 0.5142, 0.6714, 0.1209], ["Mo", 0.6796, 0.1702, 0.0551], ["Se", 0.3471, 0.8365, 0.9927], ["Se", 0.3472, 0.8373, 0.121], ["Mo", 0.8457, 0.5022, 0.0567], ["Se", 0.5113, 0.1679, 0.9907], ["Se", 0.5106, 0.1666, 0.1188], ["Mo", 0.012, 0.8382, 0.0575], ["Se", 0.6803, 0.5042, 0.9917], ["Se", 0.6786, 0.5057, 0.1189], ["Mo", 0.016, 0.3372, 0.0557], ["Se", 0.6796, 0.0034, 0.9911], ["Se", 0.6806, 0.0049, 0.1196], ["O", 0.1348, 0.8665, 0.7476], ["N", 0.8401, 0.2276, 0.3047], ["N", 0.0997, 0.8903, 0.3645], ["O", 0.472, 0.1398, 0.349], ["La", 0.4291, 0.7465, 0.5089], ["La", 0.1152, 0.5404, 0.6053], ["La", 0.8953, 0.4648, 0.4733], ["O", 0.3565, 0.6709, 0.8168], ["O", 0.884, 0.4326, 0.5682], ["O", 0.8443, 0.5248, 0.3198], ["O", 0.8586, 0.0563, 0.5444], ["Y", 0.805, 0.5551, 0.6161], ["La", 0.7901, 0.8137, 0.5443], ["O", 0.0009, 0.0061, 0.6729], ["O", 0.5447, 0.8428, 0.7327], ["O", 0.682, 0.7378, 0.4635], ["La", 0.1109, 0.8794, 0.6545], ["La", 0.0966, 0.1547, 0.5443], ["La", 0.9064, 0.773, 0.4219], ["O", 0.6897, 0.6374, 0.6722], ["O", 0.7977, 0.8642, 0.7754], ["O", 0.5694, 0.0318, 0.2618], ["N", 0.3932, 0.021, 0.6741], ["O", 0.5331, 0.3802, 0.2942], ["N", 0.1555, 0.6442, 0.8983], ["Y", 0.5888, 0.7872, 0.8132], ["O", 0.2199, 0.0472, 0.5796], ["N", 0.7929, 0.2284, 0.7928], ["O", 0.5931, 0.9483, 0.4716], ["La", 0.3082, 0.4267, 0.8258], ["O", 0.8533, 0.7686, 0.2501], ["N", 0.3711, 0.5122, 0.5274], ["La", 0.2138, 0.424, 0.4286], ["O", 0.5514, 0.5907, 0.8433], ["O", 0.9947, 0.6143, 0.6635], ["La", 0.2769, 0.624, 0.7297], ["O", 0.6032, 0.7953, 0.5959], ["La", 0.8206, 0.0764, 0.4515], ["N", 0.1325, 0.3424, 0.3414], ["N", 0.2553, 0.7649, 0.5676], ["La", 0.557, 0.4487, 0.7232], ["O", 0.0491, 0.5925, 0.7897], ["O", 0.1448, 0.2023, 0.7758], ["O", 0.0603, 0.5029, 0.4119], ["O", 0.57, 0.1093, 0.5659], ["O", 0.654, 0.5535, 0.5612], ["N", 0.3109, 0.9574, 0.4587], ["La", 0.9277, 0.7587, 0.7903], ["O", 0.3546, 0.6634, 0.431], ["Y", 0.9986, 0.4443, 0.3321], ["La", 0.6333, 0.3594, 0.378], ["O", 0.1557, 0.6584, 0.3066], ["Y", 0.1506, 0.8621, 0.5227], ["N", 0.7314, 0.2326, 0.4295], ["La", 0.9476, 0.4451, 0.8617], ["O", 0.0319, 0.7009, 0.4656], ["La", 0.3514, 0.4228, 0.3043], ["Y", 0.6307, 0.0666, 0.3476], ["O", 0.9976, 0.9305, 0.49], ["O", 0.2212, 0.1786, 0.2659], ["La", 0.8875, 0.4327, 0.7283], ["La", 0.1468, 0.2637, 0.6858], ["La", 0.7566, 0.876, 0.6844], ["N", 0.6721, 0.3077, 0.214], ["O", 0.751, 0.5151, 0.7784], ["N", 0.1203, 0.9284, 0.847], ["La", 0.8062, 0.1936, 0.5929], ["La", 0.5818, 0.0655, 0.7287], ["La", 0.5424, 0.4912, 0.4796], ["O", 0.0635, 0.3288, 0.8571], ["O", 0.3345, 0.6415, 0.6459], ["La", 0.275, 0.0914, 0.4068], ["La", 0.071, 0.8022, 0.2835], ["La", 0.9223, 0.1236, 0.8161], ["O", 0.7092, 0.3292, 0.8869], ["Y", 0.7585, 0.1705, 0.2292], ["La", 0.3891, 0.7932, 0.2684], ["O", 0.4751, 0.6484, 0.2919], ["O", 0.6931, 0.979, 0.856], ["O", 0.7701, 0.9748, 0.3694], ["O", 0.8804, 0.0617, 0.2281], ["O", 0.3741, 0.3283, 0.6562], ["O", 0.4793, 0.2635, 0.4538], ["Y", 0.6424, 0.4632, 0.8514], ["Y", 0.632, 0.1299, 0.8545], ["La", 0.4405, 0.1865, 0.6143], ["O", 0.4352, 0.4725, 0.3901], ["La", 0.2282, 0.7596, 0.3979], ["Y", 0.5327, 0.1036, 0.48], ["La", 0.5529, 0.7395, 0.3783], ["O", 0.057, 0.292, 0.6028], ["O", 0.4444, 0.0228, 0.8097], ["La", 0.4684, 0.5526, 0.6099], ["O", 0.4486, 0.3199, 0.8087], ["La", 0.9752, 0.1257, 0.3158], ["La", 0.434, 0.1429, 0.2603], ["La", 0.7233, 0.52, 0.2532], ["O", 0.7308, 0.0691, 0.6664], ["O", 0.3519, 0.4766, 0.7403], ["N", 0.4507, 0.856, 0.3495], ["O", 0.0669, 0.2153, 0.4643], ["O", 0.8605, 0.6301, 0.8726], ["O", 0.9448, 0.7668, 0.5871], ["La", 0.4464, 0.8773, 0.62], ["La", 0.2396, 0.7985, 0.8242], ["O", 0.756, 0.5324, 0.4373], ["O", 0.2753, 0.9218, 0.2455], ["La", 0.2683, 0.0905, 0.7836], ["O", 0.6803, 0.3639, 0.672], ["O", 0.082, 0.4252, 0.6999], ["H", 0.181, 0.1502, 0.2322], ["H", 0.9026, 0.0143, 0.2029], ["H", 0.8154, 0.8262, 0.2447], ["H", 0.6467, 0.338, 0.1809], ["H", 0.1652, 0.7051, 0.9283], ["H", 0.9005, 0.6911, 0.9012], ["H", 0.2347, 0.6277, 0.901], ["H", 0.11, 0.9499, 0.8846]]}, "definitions": "The barrier for holes is the channel's valence edge less the insulator's, and that for electrons is the insulator's conduction edge less the channel's. By our own rule, the glass's valence edge passes over one filled level for every 20 anions, which in oxides usually puts it 0.2 to 0.7 eV under the highest, and with nitrogen can put it further. Its conduction edge passes over up to as many empty levels that are spread over fewer than ten atoms.", "notes_on_the_results": {"why_null": "Most of this design's stacks have no gap, so charge can cross their interfaces and pin the line-up. The mean barriers are left null, as are those of each stack with no gap."}, "run_times": ["r²SCAN and HSE06 on the channel in our DFT code, 2 runs (3 to 12 atoms): 10 to 58 s each on 16 vCPUs (AMD EPYC).", "melt, quench and vibrations of the glass with PET-MAD, 6 runs (92 atoms): 670 to 2,050 s each on 4 vCPUs (AMD EPYC, Intel Xeon).", "r²SCAN relaxation of the glass in our DFT code, 6 runs (92 atoms): 387 to 1,083 s each on 16 vCPUs (AMD EPYC, Intel Xeon).", "levels of the glass in our DFT code, once with HSE06 and twice with dielectric-dependent PBE0, 6 runs (92 atoms): 293 to 588 s each on 16 vCPUs (AMD EPYC, Intel Xeon).", "melt and quench of the film with PET-MAD, 16 runs (118 atoms): 1,355 to 2,340 s each on 4 vCPUs (AMD EPYC).", "relaxation of the sheet on the film with PET-MAD and D3, 16 runs (154 atoms): 227 to 676 s each on 4 vCPUs (AMD EPYC, Intel Xeon).", "r²SCAN+rVV10 relaxation of the stack in our DFT code, 16 runs (154 atoms): 108 to 465 s each on 16 vCPUs (AMD EPYC, Intel Xeon)."]}